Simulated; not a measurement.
{"formula": "Ni4GaP", "space_group": "Pmc2_1", "property": "band gap", "method": {"name": "HSE06, without phonons or spin–orbit coupling", "program": "dft", "known_error": "In our tests HSE06 closed several narrow gaps, of up to 0.3 eV, and an optical one of 0.75 eV. A zero can also be false where the real crystal has a lower symmetry."}, "values": {"band_gap_eV": 0.0}, "structure": {"cell": {"a": 3.455, "b": 6.873, "c": 5.753}, "sites": [["Ni", "2a", 0, 0.0821, 0], ["Ni", "2a", 0, 0.2912, 0.3815], ["Ni", "2b", 0.5, 0.1687, 0.6602], ["Ni", "2b", 0.5, 0.4074, 0.08], ["Ga", "2a", 0, 0.3841, 0.7799], ["P", "2b", 0.5, 0.1234, 0.2767]], "relaxed_in": "r²SCAN", "starting_structure": "a calculated one, made by putting other elements into a structure from the Materials Project or the Crystallography Open Database and relaxing it with the learned potential PET-OMat"}, "ground_state": {"method": "r²SCAN", "program": "dft", "energy_above_hull_meV_per_atom": 53, "band_gap_eV": 0.0, "magnetic_order": "none"}, "run_times": {"this_property": ["HSE06 single point with band energies (12 atoms, 108 k-points, bands at 12 k-points): 48 s on 16 vCPUs (AMD EPYC)."]}}